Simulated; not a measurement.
{"formula": "Rb3SrHg2F9", "space_group": "P-3m1", "property": "relaxed structure and formation energy", "method": {"name": "r²SCAN", "program": "dft", "known_error": "On oxides and halides in our tests, it missed measured formation enthalpies by 0.07 eV per atom and volumes by 1% on average. Its competing phases and elements may have used any of our builds. Put on one zero, their energies agreed within 0.13 meV per atom in nine of ten, but about one magnetic run in fifty ended in another state."}, "notes": ["A learned potential took the relaxation's first steps, and DFT finished it. No distortion of lower symmetry was looked for, except any that an order of spins or orbitals brings, so the crystal may be unstable against one.", "The values with spin–orbit coupling rest on a further run, with no atom moved. All the others leave it out.", "The hull is built from a list of measured and predicted phases of these elements, in the same method. Most of those were relaxed by a learned potential and then loosely by DFT, which in a few left the potential's cell as it was.", "A label such as Rb1 counts that element's sites, in the structure's order.", "The formation energy is relative to bcc Rb, fcc Sr (ferromagnetic in r²SCAN, unlike the real metal; the moments lower that metal by about 8 meV per Sr atom), solid Hg and F₂ molecules.", "Our list of phases has no other structure of this formula, so none was compared.", "The gap of a halide in r²SCAN is typically 25 to 35% too narrow, by our tests.", "With spin–orbit coupling a gap in r²SCAN is usually too narrow, so it needn't be nearer the real one than the gap without."], "structure": {"cell": {"a": 6.454, "c": 8.141}, "sites": [["Rb", "1a", 0, 0, 0], ["Rb", "2d", "1/3", "2/3", 0.2865], ["Sr", "1b", 0, 0, 0.5], ["Hg", "2d", "1/3", "2/3", 0.8325], ["F", "3e", 0.5, 0, 0], ["F", "6i", 0.1637, 0.8363, 0.6823]], "relaxed_in": "r²SCAN", "before_relaxation": {"source": "a calculated one from the Alexandria database", "space_group": "P-3m1", "cell": {"a": 6.583, "c": 8.215}, "sites": [["Rb", "1a", 0, 0, 0], ["Rb", "2d", "1/3", "2/3", 0.2895], ["Sr", "1b", 0, 0, 0.5], ["Hg", "2d", "1/3", "2/3", 0.8311], ["F", "3e", 0.5, 0, 0], ["F", "6i", 0.1641, 0.8359, 0.6794]]}}, "values": {"formation_energy_eV_per_atom": -2.648, "energy_above_hull_meV_per_atom": 36, "cohesive_energy_eV_per_atom": 3.51, "band_gap_eV": 2.68, "gap_is_direct": true, "least_direct_gap_eV": 2.68, "density_g_per_cm3": 5.18, "volume_Å3_per_atom": 19.58, "magnetic_order": "none", "formation_energy_with_spin_orbit_eV_per_atom": -2.641, "band_gap_with_spin_orbit_eV": 2.56, "least_direct_gap_with_spin_orbit_eV": 2.56, "dimensions_of_bonding": 3, "is_polar": false, "nearest_neighbours_Å": {"Hg–F": 2.26, "Sr–F": 2.36, "Rb–F": 2.99}, "neighbours": {"Rb1": "12 F (6 at 3.17 and 6 at 3.23 Å) [RbF₁₂ cuboctahedron]", "Rb2": "9 F (3 at 2.99 and 6 at 3.24 Å) [3 more F at 3.74 Å]", "Sr": "6 F at 2.36 Å [SrF₆ octahedron, angles 85 to 95°]", "Hg": "6 F (3 at 2.26 and 3 at 2.31 Å) [HgF₆ octahedron]", "F1": "2 Hg at 2.31 Å (180° apart) and 4 Rb (2 at 2.99 and 2 at 3.23 Å)", "F2": "1 Hg at 2.26 Å, 1 Sr at 2.36 Å and 3 Rb (1 at 3.17 and 2 at 3.24 Å)"}, "shortest_distances_of_other_pairs_Å": {"Rb–Hg": 3.7}, "lowest_mixture_of_other_formulas": [{"formula": "RbHgF3", "space_group": "Pnma", "share_of_atoms": 0.556, "formation_energy_eV_per_atom": -2.174, "structure_is_by_analogy": true}, {"formula": "Rb4HgF6", "space_group": "R-3c", "share_of_atoms": 0.244, "formation_energy_eV_per_atom": -2.569, "structure_is_from": "Alexandria"}, {"formula": "SrF2", "space_group": "Fm-3m", "share_of_atoms": 0.2, "formation_energy_eV_per_atom": -4.24, "structure_is_from": "the Materials Project"}], "energy_above_that_mixture_meV_per_atom": 36}, "notes_on_the_results": {"notes": ["Through its 6 F, Sr shares corners with 6 Hg. Through its 6 F, Hg shares corners with 3 Sr and 3 Hg (Hg–F–Hg 180°). That count leaves out Rb.", "The RbHgF₃ in the mixture lies 11 meV per atom below a measured form, which is in space group Pm-3m (COD 1527534).", "No moments survive from a start with parallel spins.", "The band gap is direct, at Γ. The valence bands are as high at L, to within 0.01 eV."]}, "run_times": {"relaxation_and_ground_state": ["The learned potential PET-MAD, first guess at the structure, which DFT may not use (15 atoms): 10 s on 4 vCPUs (Intel Xeon).", "r²SCAN single point, 3 runs (15 atoms): from 6 s (18 k-points) to 17 s (144 k-points) on 4 vCPUs (Intel Xeon), summing to 36 s.", "r²SCAN relaxation (15 atoms, 36 k-points, 4 steps): 13 s on 4 vCPUs (Intel Xeon).", "r²SCAN single point with band energies, 2 runs (15 atoms, 36 k-points): 16 s (bands at 33 k-points) and 24 s (bands at 46 k-points) on 4 vCPUs (Intel Xeon).", "r²SCAN+SOC single point with band energies, 2 runs (15 atoms, 18 k-points): 11 s (bands at 9 k-points) and 13 s (with a search for the band edges over many further k-points) on 16 vCPUs (Intel Xeon).", "Together these used 13 vCPU-minutes."]}}